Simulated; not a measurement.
{"formula": "MnMoO4", "space_group": "P2/c", "property": "refractive index and optical absorption", "method": {"name": "r²SCAN+U by independent particles, moved to HSE06's gap, without excitons, local fields, phonons or spin–orbit coupling", "program": "dft", "known_error": "We have no test on magnets, and in our tests on 54 other crystals with direct gaps over 1.2 eV, it missed the refractive index measured below the gap by 3% on average."}, "notes": ["In a magnet one shift for all transitions is crude, and those within an ion's own shell, which colour many such crystals, are missing.", "The onsets share the error of HSE06's gap. In our tests on 44 magnetic insulators of 3d metals, HSE06 missed the measured gap, mostly an edge of absorption, by 0.7 eV on average, and was usually too wide.", "The remaining notes are on the crystal's structure and ground state.", "In our tests on oxides of divalent Mn or Ni, the gap in r²SCAN with a U was mostly too narrow, by up to 1.8 eV.", "r²SCAN+U can choose the wrong magnetic order, or give one to a crystal that really has none."], "structure": {"cell": {"a": 4.804, "b": 5.764, "c": 4.959, "beta": 90.62}, "sites": [["Mn", "2e", 0, 0.1868, 0.25], ["Mo", "2f", 0.5, 0.6864, 0.25], ["O", "4g", 0.2481, 0.1242, 0.6015], ["O", "4g", 0.2874, 0.3967, 0.0542]], "relaxed_in": "r²SCAN+U (U = 1.7 eV on Mn and 2.7 eV on Mo)", "starting_structure": "a calculated one from the Materials Project"}, "values": {"refractive_index_at_long_wavelengths": 2.48, "electronic_permittivity": 6.17, "refractive_index_at_589_nm": 2.72, "refractive_index_at_589_nm_by_polarisation": {"along b": 2.51, "at 22° from c": 2.75, "at 23° from a": 2.88}, "birefringence_at_long_wavelengths": 0.273, "birefringence_at_589_nm": 0.372, "abbe_number": null, "onset_of_direct_absorption_at_1_per_μm_eV": 2.69, "onset_above_band_gap_eV": 0.16, "onset_of_direct_absorption_at_10_per_μm_eV": 2.84, "direct_absorption_at_589_nm_per_μm": 0, "efficiency_of_an_ideal_solar_cell_0.5_μm_thick_by_direct_absorption_percent": 8.4}, "measured": ["Measured on MnMoO4 (C2/m): refractive index 2.11 (mean index, strongly birefringent)."], "ground_state": {"method": "r²SCAN+U", "program": "dft", "energy_above_hull_meV_per_atom": 0, "magnetic_order": "antiferromagnetic"}, "notes_on_the_results": {"notes": ["Every transition is moved up by 0.75 eV, which makes the least direct gap 2.66 eV, as in HSE06. The band gap in HSE06 is 2.53 eV, and without phonons nothing is absorbed between the two.", "The transition across r²SCAN+U's least direct gap is weak: its Kane energy 2|p|²/m is 0.13 eV, as a mean over polarisations. The first transition at that point whose mean Kane energy is 1 eV or more lies 2.62 eV higher.", "Some polarisation reaches 1 per μm at 2.66 eV, and at 2.81 eV all of them do, a spread of 0.14 eV.", "Up to 10 eV, the mean ε₂, smoothed, has peaks of 5.4 at 3.2 eV, 5.8 at 5.6 eV and 4.9 at 9.3 eV.", "The mean index rises by 0.3087 from 656 to 486 nm, for an Abbe number of 5.6, which doesn't count, since the crystal absorbs at or near those wavelengths.", "Sunlight (AM1.5G) offers 5.8 mA/cm² above the band gap of 2.53 eV, of which a film 500 nm thick on a mirror, with no reflection at its front, absorbs 4.1. With only the radiative loss of a perfect absorber with that gap, a film's efficiency would be 8.4%."]}, "run_times": {"this_property": ["HSE06 single point with band energies (24 atoms, 30 k-points, bands at 3 k-points, spin-polarised): 3.1 min on 16 vCPUs (AMD EPYC).", "r²SCAN+U single point with independent-particle optics, 2 runs (24 atoms, 150 k-points, spin-polarised): 33 s (1 k-point for the optics, 73 empty bands) and 17 min (104 empty bands) on 16 vCPUs (AMD EPYC).", "Together these used 5.4 vCPU-hours."]}}